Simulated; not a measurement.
{"series": "The resistance of grain boundaries in MoSi2 (C11b): twins by 180° about the boundary's normal", "what_changes": "the plane. A member keeps its usual name, which may be another description of the same boundary.", "about": "These values are gathered from the members' own records, and the series may have further members that aren't given here. A pair of members is compared in the methods that have both. The methods disagree on it if two put it in opposite orders, each by more than any stated margin, and it's otherwise too close to tell if one is within that margin. Signs are counted likewise. A percentage is null where the mean size is within the margin. Agreement between methods doesn't show that they're right.", "quantities": [{"quantity": "the specific resistance at 300 K, in fΩ m²", "methods_and_checks": ["Landauer transmission from plane-wave DFT, in r²SCAN, PBEsol and LAK (the meta-GGA of Lebeda, Aschebrock and Kümmel), across one flat, ordered boundary that r²SCAN relaxed from potentials' proposals. The resistance leaves out the perfect crystals' ballistic one. We found no usable measurement of the resistance of a boundary or fault in such a compound. On elemental metals' clean boundaries this method missed its lab check, as in earlier studies, since real polycrystals resisted up to several times as much."], "members": [{"member": "(101)[010] symmetric tilt boundary", "note": "In r²SCAN, PBEsol and LAK: a crystal has few channels. In the transmission's longer slab r²SCAN leaves a force of 0.13 eV/Å on a relaxed atom.", "r²SCAN": 3.01, "PBEsol": 2.75, "LAK": 3.38}, {"member": "(102)[010] symmetric tilt boundary", "note": "Few or none of the search's random starts led straight to this form, so a lower one may well exist. In r²SCAN, PBEsol and LAK: a crystal has few channels. In the transmission's longer slab r²SCAN leaves a force of 0.11 eV/Å on a relaxed atom.", "r²SCAN": 13.7, "PBEsol": 12.8, "LAK": 14.9}, {"member": "(103)[010] symmetric tilt boundary", "note": "In r²SCAN, PBEsol and LAK: a crystal has few channels. ", "r²SCAN": 8.37, "PBEsol": 7.22, "LAK": 9.6}, {"member": "(104)[010] symmetric tilt boundary", "note": "In r²SCAN, PBEsol and LAK: a crystal has few channels. In the transmission's longer slab r²SCAN leaves a force of 0.12 eV/Å on a relaxed atom.", "r²SCAN": 13.8, "PBEsol": 11.8, "LAK": 16.4}, {"member": "(111)[1-10] symmetric tilt boundary", "note": "In r²SCAN, PBEsol and LAK: a crystal has few channels. ", "r²SCAN": 14.0, "PBEsol": 13.7, "LAK": 14.9}, {"member": "(112)[1-10] symmetric tilt boundary", "note": "In r²SCAN, PBEsol and LAK: a crystal has few channels. In the transmission's longer slab r²SCAN leaves a force of 0.12 eV/Å on a relaxed atom.", "r²SCAN": 14.8, "PBEsol": 13.6, "LAK": 16.3}, {"member": "(113)[1-10] symmetric tilt boundary", "note": "In r²SCAN, PBEsol and LAK: a crystal has few channels. In r²SCAN, PBEsol and LAK: the program warned of short lead. In the transmission's longer slab r²SCAN leaves a force of 0.19 eV/Å on a relaxed atom.", "r²SCAN": 20.4, "PBEsol": 17.8, "LAK": 22.7}, {"member": "(114)[1-10] symmetric tilt boundary", "note": "In r²SCAN: the program didn't reach its target for the k-points. In r²SCAN, PBEsol and LAK: a crystal has few channels. In the transmission's longer slab r²SCAN leaves a force of 0.18 eV/Å on a relaxed atom.", "r²SCAN": 6.87, "PBEsol": 6.14, "LAK": 7.93}, {"member": "(201)[010] symmetric tilt boundary", "note": "In r²SCAN, PBEsol and LAK: a crystal has few channels. In the transmission's longer slab r²SCAN leaves a force of 0.14 eV/Å on a relaxed atom.", "r²SCAN": 11.1, "PBEsol": 10.6, "LAK": 11.9}, {"member": "(203)[010] symmetric tilt boundary", "note": "In r²SCAN, PBEsol and LAK: a crystal has few channels. In the transmission's longer slab r²SCAN leaves a force of 0.17 eV/Å on a relaxed atom.", "r²SCAN": 15.5, "PBEsol": 14.0, "LAK": 17.5}, {"member": "(211) twin boundary", "note": "In r²SCAN, PBEsol and LAK: a crystal has few channels. ", "r²SCAN": 8.96, "PBEsol": 9.53, "LAK": 9.02}, {"member": "(212) twin boundary", "note": "In r²SCAN, PBEsol and LAK: a crystal has few channels. ", "r²SCAN": 12.5, "PBEsol": 11.2, "LAK": 13.9}, {"member": "(213) twin boundary", "note": "In r²SCAN, PBEsol and LAK: a crystal has few channels. ", "r²SCAN": 20.3, "PBEsol": 19.2, "LAK": 22.3}, {"member": "(214) twin boundary", "note": "In r²SCAN, PBEsol and LAK: a crystal has few channels. In the transmission's longer slab r²SCAN leaves a force of 0.17 eV/Å on a relaxed atom.", "r²SCAN": 10.3, "PBEsol": 9.93, "LAK": 10.7}, {"member": "(221)[1-10] symmetric tilt boundary", "note": "In r²SCAN, PBEsol and LAK: a crystal has few channels. ", "r²SCAN": 25.5, "PBEsol": 23.9, "LAK": 27.4}, {"member": "(301)[010] symmetric tilt boundary", "note": "In r²SCAN, PBEsol and LAK: a crystal has few channels. In PBEsol: the program didn't reach its target for the k-points.", "r²SCAN": 12.9, "PBEsol": 11.8, "LAK": 14.2}, {"member": "(311) twin boundary", "note": "In r²SCAN, PBEsol and LAK: a crystal has few channels. In the transmission's longer slab r²SCAN leaves a force of 0.11 eV/Å on a relaxed atom.", "r²SCAN": 13.6, "PBEsol": 12.4, "LAK": 15.0}, {"member": "(312) twin boundary", "note": "In r²SCAN, PBEsol and LAK: a crystal has few channels. ", "r²SCAN": 7.36, "PBEsol": 7.3, "LAK": 7.8}, {"member": "(314) twin boundary", "note": "In r²SCAN, PBEsol and LAK: a crystal has few channels. In the transmission's longer slab r²SCAN leaves a force of 0.17 eV/Å on a relaxed atom.", "r²SCAN": 13.1, "PBEsol": 11.8, "LAK": 14.8}, {"member": "(321) twin boundary", "note": "In r²SCAN, PBEsol and LAK: a crystal has few channels. In LAK: the program didn't reach its target for the k-points.", "r²SCAN": 35.5, "PBEsol": 29.8, "LAK": 42.1}, {"member": "(323) twin boundary", "note": "In r²SCAN, PBEsol and LAK: a crystal has few channels. ", "r²SCAN": 20.3, "PBEsol": 16.4, "LAK": 25.7}, {"member": "(332)[1-10] symmetric tilt boundary", "note": "In r²SCAN, PBEsol and LAK: a crystal has few channels. ", "r²SCAN": 16.7, "PBEsol": 14.6, "LAK": 19.7}, {"member": "(334)[1-10] symmetric tilt boundary", "note": "In r²SCAN, PBEsol and LAK: a crystal has few channels. In the transmission's longer slab r²SCAN leaves a force of 0.11 eV/Å on a relaxed atom.", "r²SCAN": 18.4, "PBEsol": 17.5, "LAK": 19.5}, {"member": "(411) twin boundary", "note": "In r²SCAN: the program didn't reach its target for the k-points. In r²SCAN, PBEsol and LAK: a crystal has few channels. In the transmission's longer slab r²SCAN leaves a force of 0.11 eV/Å on a relaxed atom.", "r²SCAN": 36.9, "PBEsol": 30.6, "LAK": 42.5}, {"member": "(413) twin boundary", "note": "In r²SCAN, PBEsol and LAK: a crystal has few channels. In the transmission's longer slab r²SCAN leaves a force of 0.14 eV/Å on a relaxed atom.", "r²SCAN": 32.0, "PBEsol": 29.9, "LAK": 35.5}, {"member": "(431) twin boundary", "note": "In r²SCAN, PBEsol and LAK: a crystal has few channels. ", "r²SCAN": 15.1, "PBEsol": 14.3, "LAK": 16.4}, {"member": "(433) twin boundary", "note": "In r²SCAN, PBEsol and LAK: a crystal has few channels. ", "r²SCAN": 15.8, "PBEsol": 15.0, "LAK": 17.2}, {"member": "Σ5 (210)[001] symmetric tilt boundary", "note": "In r²SCAN, PBEsol and LAK: a crystal has few channels. ", "r²SCAN": 7.11, "PBEsol": 6.61, "LAK": 7.88}], "agreement": {"margin": 0.02, "all methods": {"on_each_member's_sign": {"agree": 28, "disagree": 0}, "on_each_pair's_order": {"agree": 352, "disagree": 21, "too_close_to_tell": 5}}, "PBEsol against r²SCAN": {"on_each_member's_sign": {"agree": 28, "disagree": 0}, "on_each_pair's_order": {"agree": 365, "disagree": 9, "too_close_to_tell": 4}, "mean_difference": -1.49, "mean_absolute_difference_as_percent_of_the_mean_size": 9.7, "mean_absolute_difference_in_changes_between_members_as_percent_of_their_mean_size": 17.0}, "LAK against r²SCAN": {"on_each_member's_sign": {"agree": 28, "disagree": 0}, "on_each_pair's_order": {"agree": 364, "disagree": 11, "too_close_to_tell": 3}, "mean_difference": 1.9, "mean_absolute_difference_as_percent_of_the_mean_size": 12.0, "mean_absolute_difference_in_changes_between_members_as_percent_of_their_mean_size": 18.3}}}]}